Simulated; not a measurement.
{"formula": "VAt2Cl", "space_group": "Cmcm", "property": "relaxed structure and formation energy", "method": {"name": "r²SCAN+rVV10", "program": "our DFT code", "known_error": "On crystals of molecules or chains in our tests, it missed measured formation enthalpies by 0.07 eV per atom and volumes by 3% on average."}, "notes": ["DFT took every step of the relaxation. No distortion of lower symmetry was looked for, except any that an order of spins or orbitals brings, so the crystal may be unstable against one.", "The values with spin–orbit coupling rest on a further run, with no atom moved and the spins started along c. All the others leave it out. In our tests on six compounds, our DFT code and VASP differed by 0.01 eV per atom on average in the coupling's effect on the formation energy.", "The hull is built from a list of measured and predicted phases of these elements, in the same method. Most of those were relaxed by a learned potential and then loosely by DFT, which in a few left the potential's cell as it was.", "The states at the Fermi level are averaged over about 0.1 eV.", "The formation energy is relative to bcc V, solid At₂ (a calculated form, as the solid has never been made) and Cl₂ molecules.", "Our list of phases has no other structure of this formula, so none was compared.", "Nearly all the compounds of At from which the hull is built are copies of like elements' compounds, so a missing competing phase is likelier than usual.", "Spin–orbit coupling, left out unless a result names it, is strong in At. In our r²SCAN tests it raised four astatides' formation energies by 0.2 eV per At atom, lowered KAtF₄'s by as much, and narrowed the astatides' gaps by up to 0.9 eV.", "Astatine has no stable isotope, so this crystal is radioactive.", "r²SCAN+rVV10 can give a metal moments that are too large, or that the real one lacks, and can choose the wrong order."], "values": {"formation_energy_eV_per_atom": -0.848, "energy_above_hull_meV_per_atom": 42, "band_gap_eV": 0.0, "states_at_fermi_level_per_eV_per_atom": 0.47, "unenhanced_sommerfeld_coefficient_mJ_per_K2_per_mol_of_atoms": 1.1, "density_g_per_cm3": 6.37, "volume_Å3_per_atom": 32.99, "magnetic_order": "ferromagnetic", "kind_of_order_is_decided_in_this_method": true, "net_moment_μB_per_formula_unit": 2.0, "formation_energy_with_spin_orbit_eV_per_atom": -0.797, "band_gap_with_spin_orbit_eV": 0.0, "states_at_fermi_level_with_spin_orbit_per_eV_per_atom": 0.46, "dimensions_of_bonding": 1, "is_polar": false, "nearest_neighbours_Å": {"V–Cl": 2.37, "V–At": 2.85}, "neighbours": {"V": "2 Cl at 2.37 Å (180° apart), 4 At at 2.85 Å and 2 V at 3.16 Å [VCl₂At₄ octahedron]", "At": "2 V at 2.85 Å (67° apart)", "Cl": "2 V at 2.37 Å (84° apart)"}, "lowest_mixture_of_other_formulas": [{"formula": "V3At8", "space_group": "R-3m", "share_of_atoms": 0.458, "formation_energy_eV_per_atom": -0.492, "structure_is_by_analogy": true}, {"formula": "VCl2", "space_group": "P-3m1", "share_of_atoms": 0.375, "formation_energy_eV_per_atom": -1.77, "structure_is_from": "the Materials Project"}, {"formula": "At", "share_of_atoms": 0.167}], "energy_above_that_mixture_meV_per_atom": 42}, "structure": {"cell": {"a": 13.133, "b": 6.363, "c": 6.317}, "sites": [["V", "4a", 0, 0, 0], ["At", "8g", 0.1515, 0.2037, 0.25], ["Cl", "4c", 0, 0.7221, 0.25]], "relaxed_in": "r²SCAN+rVV10", "before_relaxation": {"source": "a guess, made by putting other elements into another crystal's structure, with its cell estimated from like compounds, by learned potentials and a fit to DFT's volumes", "space_group": "Cmcm", "cell": {"a": 14.81, "b": 7.206, "c": 6.091}, "sites": [["V", "4a", 0, 0, 0], ["At", "8g", 0.1396, 0.1663, 0.25], ["Cl", "4c", 0, 0.7567, 0.25]]}}, "notes_on_the_results": {"notes": ["The strongest bonds, judged by their lengths, form chains, and the shortest contact between those is At–Cl at 3.85 Å."]}, "run_times": {"relaxation_and_ground_state": ["Our DFT code, r²SCAN+rVV10 single point, 3 runs: from 35 s (8 atoms, 200 k-points, light settings) to 3.4 min (16 atoms, 18 k-points, spin-polarised) on 4 vCPUs (Intel Xeon), summing to 5.2 min.", "Our DFT code, r²SCAN+rVV10 single point, 22 runs (spin-polarised, light settings): from 18 s (8 atoms, 200 k-points) to 8.0 min (16 atoms, 96 k-points) on 16 vCPUs (Intel Xeon), summing to 31 min.", "Our DFT code, r²SCAN+rVV10 relaxation, unconverged, 3 runs (spin-polarised): from 13 min (8 atoms, 120 k-points, 30 steps) to 1.8 h (16 atoms, 75 k-points, 30 steps) on 16 vCPUs (Intel Xeon), summing to 2.5 h.", "Our DFT code, r²SCAN+rVV10 relaxation, 10 runs (spin-polarised): from 55 s (8 atoms, 144 k-points, 2 steps) to 87 min (32 atoms, 96 k-points, 16 steps) on 16 vCPUs (Intel Xeon), summing to 3.5 h.", "Our DFT code, r²SCAN+rVV10 single point with band energies, 3 runs (8 atoms, 384 k-points, spin-polarised): from 66 s (bands at 25 k-points) to 95 s (bands at 166 k-points) on 16 vCPUs (Intel Xeon), summing to 4.0 min.", "Our DFT code, r²SCAN+rVV10 single point with density of states (8 atoms, 90 k-points, 720-point k-mesh for the density of states, spin-polarised): 48 s on 16 vCPUs (Intel Xeon).", "Our DFT code, r²SCAN+rVV10+SOC single point with density of states (8 atoms, 90 k-points, 720-point k-mesh for the density of states): 5.7 min on 16 vCPUs (Intel Xeon).", "Together these used 107 vCPU-hours."]}}